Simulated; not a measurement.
{"formula": "KCu(HSeO3)2Br", "space_group": "P2/c", "property": "refractive index and optical absorption", "method": {"name": "r²SCAN by independent particles, moved to HSE06's gap, without excitons, local fields, phonons or spin–orbit coupling", "program": "dft", "known_error": "We have no test on magnets, and in our tests on 54 other crystals with direct gaps over 1.2 eV, it missed the refractive index measured below the gap by 3% on average."}, "notes": ["The onsets share the error of HSE06's gap. In our tests on nine magnetic oxides of copper, HSE06's gap was always wider than the measured one, by 1.4 eV on average.", "Coordinates of k are in the reciprocal axes of the conventional cell.", "The remaining notes are on the crystal's structure and ground state.", "r²SCAN can choose the wrong magnetic order, or give one to a crystal that really has none."], "caution": "Some of these results are doubtful; see the notes after them.", "structure": {"cell": {"a": 6.284, "b": 6.051, "c": 10.498, "beta": 101.03}, "sites": [["K", "2e", 0, 0.1641, 0.25], ["Cu", "2f", 0.5, 0.4935, 0.25], ["H", "4g", 0.071, 0.3372, 0.594], ["Se", "4g", 0.2974, 0.3098, 0.98], ["Br", "2f", 0.5, 0.9565, 0.25], ["O", "4g", 0.0352, 0.2119, 0.9161], ["O", "4g", 0.2393, 0.4481, 0.1118], ["O", "4g", 0.3147, 0.4712, 0.3802]], "relaxed_in": "r²SCAN", "starting_structure": "a calculated one from the Open Quantum Materials Database"}, "values": {"refractive_index_at_long_wavelengths": 1.76, "electronic_permittivity": 3.11, "refractive_index_at_589_nm": 1.8, "refractive_index_at_589_nm_by_polarisation": {"nearly perpendicular to the bc plane": 1.75, "along b": 1.76, "at 7° from c": 1.88}, "birefringence_at_long_wavelengths": 0.114, "birefringence_at_589_nm": 0.13, "abbe_number": 33, "onset_of_direct_absorption_at_1_per_μm_eV": 3.39, "onset_above_band_gap_eV": 0.05, "onset_of_direct_absorption_at_10_per_μm_eV": 5.36, "direct_absorption_at_589_nm_per_μm": 0, "efficiency_of_an_ideal_solar_cell_0.5_μm_thick_by_direct_absorption_percent": 1.1}, "ground_state": {"method": "r²SCAN", "program": "dft", "energy_above_hull_meV_per_atom": 0, "magnetic_order": "antiferromagnetic"}, "notes_on_the_results": {"notes": ["Every transition is moved up by 2.21 eV, which makes the least direct gap 3.37 eV, as in HSE06. The band gap in HSE06 is 3.34 eV, and without phonons nothing is absorbed between the two.", "The transition across r²SCAN's least direct gap, at the zone-boundary point k = (0.5, 0.5, −0.5), is weak: its Kane energy 2|p|²/m is 0.02 eV, as a mean over polarisations. No transition at that point up to 3.0 eV higher has a mean Kane energy of 1 eV.", "Some polarisation reaches 1 per μm at 3.37 eV, and each has done so by 4.02 eV. But they don't all reach it at once until 4.47 eV.", "Up to 10 eV, the mean ε₂, smoothed by 0.1 eV, has peaks of 0.45 at 4.1 eV, 1.1 at 5.7 eV, 3.1 at 7.5 eV and 3.5 at 8.3 eV.", "The shift exceeds the gap that it corrects, so the strength of the absorption near the edge is uncertain. Where that absorption is strong, the index is uncertain too, even at long wavelengths. In a magnet one shift for all transitions is crude, and those within an ion's own shell, which colour many such crystals, are missing. Local fields, which are strong in a molecule or a molecular ion, would lower the index most along its bonds, and can halve the birefringence.", "The remaining notes are on the crystal's structure and ground state.", "Without a U, the gap in r²SCAN of a compound with moments on an open d shell can be several times too narrow."]}, "run_times": {"this_property": ["HSE06 single point with band energies (26 atoms, 24 k-points, bands at 4 k-points, spin-polarised): 77 s on 16 vCPUs (Intel Xeon).", "r²SCAN single point with independent-particle optics (26 atoms, 90 k-points, 45-point k-mesh for the optics, 187 bands, k·p interpolation between the k-points, spin-polarised): 2.2 min on 16 vCPUs (Intel Xeon).", "r²SCAN single point with independent-particle optics (26 atoms, 90 k-points, 1 k-point for the optics, 34 empty bands, spin-polarised): 89 s on 16 vCPUs (Intel Xeon).", "Together these used 80 vCPU-minutes."]}}